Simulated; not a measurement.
{"formula": "Ca3Ga3TaSi2O14", "space_group": "P321", "property": "permittivity and refractive index", "units": {}, "notes": ["The starting structure is a measured one from the Crystallography Open Database, with 23 atoms in the primitive cell.", "A method without structure_from relaxed the crystal itself. Its time sums all of its runs on this crystal, with any search of magnetic orders. A method with structure_from starts from that ground state, whose runs its time leaves out, and so does one with relaxed_again_from, which then relaxes the crystal by its own method. Runs on elements and free atoms, which many crystals share, are mostly left out too. Machines differ, so like runs' times can differ severalfold. K-points are counted before symmetry."], "notes_on_several_methods": [{"methods": ["B3LYP", "HSE06", "HSE06+D3", "HSEsol", "PBE0", "r²SCAN0", "r²SCANh"], "note": "The force constants come from a coarser k-mesh than usual, and are corrected by the change that r²SCAN shows between the two."}], "caution": "Some of these results are doubtful; see the notes after them.", "calculated": {"the local density approximation": [{"method": "LDA", "program": "our DFT code", "structure_from": "LDA", "calculation": "the dielectric response", "qualified_as": {"refractive index": "of the electrons alone, at long wavelengths", "birefringence": "of the electrons alone, at long wavelengths; in size"}, "caution": "Some of these results are doubtful; see the notes after them.", "values": {"electronic permittivity": 3.56, "refractive index": 1.89, "birefringence": 0.0843}, "details": {"electronic permittivity": "a mean over directions, with 3.45 along a and 3.77 along c of the calculated P321 cell", "refractive index": "a mean over directions, with 1.86 along a and 1.94 along c of the calculated P321 cell"}, "vCPU_hours": 1.2, "longest_run": "Our DFT code, LDA DFPT Γ-point phonons, permittivity and Born charges with their ground state (23 atoms, 36 k-points, 6×6×6 k-mesh for the field's response in a reduced basis): 4.3 min on 16 vCPUs (AMD EPYC)", "notes_on_the_results": {"notes": ["The static permittivity is too unsure to count as a result. A polar vibration, at 30 cm⁻¹, is too near zero to tell whether the crystal would distort, since for such a vibration a real frequency under 31 cm⁻¹ can't be told from an imaginary one."]}}], "GGAs": [{"method": "BLYP", "program": "our DFT code", "structure_from": "BLYP", "calculation": "the dielectric response", "qualified_as": {"refractive index": "of the electrons alone, at long wavelengths", "birefringence": "of the electrons alone, at long wavelengths; in size"}, "caution": "Some of these results are doubtful; see the notes after them.", "values": {"electronic permittivity": 3.44, "refractive index": 1.85, "birefringence": 0.075}, "details": {"electronic permittivity": "a mean over directions, with 3.35 along a and 3.63 along c of the calculated P321 cell", "refractive index": "a mean over directions, with 1.83 along a and 1.9 along c of the calculated P321 cell"}, "vCPU_hours": 1.5, "longest_run": "Our DFT code, BLYP DFPT Γ-point phonons, permittivity and Born charges with their ground state (23 atoms, 36 k-points, 6×6×6 k-mesh for the field's response in a reduced basis): 5.7 min on 16 vCPUs (AMD EPYC)", "notes_on_the_results": {"notes": ["The static permittivity is too unsure to count as a result. A polar vibration, at 18i cm⁻¹, is too near zero to tell whether the crystal would distort, since for such a vibration a real frequency under 24 cm⁻¹ can't be told from an imaginary one."]}}, {"method": "PBE", "program": "our DFT code", "structure_from": "PBE", "calculation": "the dielectric response", "qualified_as": {"refractive index": "of the electrons alone, at long wavelengths", "birefringence": "of the electrons alone, at long wavelengths; in size"}, "caution": "Some of these results are doubtful; see the notes after them.", "values": {"electronic permittivity": 3.5, "refractive index": 1.87, "birefringence": 0.0775}, "details": {"electronic permittivity": "a mean over directions, with 3.4 along a and 3.69 along c of the calculated P321 cell", "refractive index": "a mean over directions, with 1.84 along a and 1.92 along c of the calculated P321 cell"}, "vCPU_hours": 1.5, "longest_run": "Our DFT code, PBE DFPT Γ-point phonons, permittivity and Born charges with their ground state (23 atoms, 36 k-points, 6×6×6 k-mesh for the field's response in a reduced basis): 5.5 min on 16 vCPUs (AMD EPYC)", "notes_on_the_results": {"notes": ["The static permittivity is too unsure to count as a result. It rests on a polar vibration so soft, at 42 cm⁻¹, that a small error in the forces would change it by more than a fifth."]}}, {"method": "PBEsol", "program": "our DFT code", "structure_from": "PBEsol", "calculation": "the dielectric response", "qualified_as": {"refractive index": "of the electrons alone, at long wavelengths", "birefringence": "of the electrons alone, at long wavelengths; in size"}, "caution": "Some of these results are doubtful; see the notes after them.", "values": {"electronic permittivity": 3.55, "refractive index": 1.89, "birefringence": 0.0827}, "details": {"electronic permittivity": "a mean over directions, with 3.45 along a and 3.76 along c of the calculated P321 cell", "refractive index": "a mean over directions, with 1.86 along a and 1.94 along c of the calculated P321 cell"}, "vCPU_hours": 2.2, "longest_run": "Our DFT code, PBEsol DFPT Γ-point phonons, permittivity and Born charges with their ground state (23 atoms, 36 k-points, 6×6×6 k-mesh for the field's response in a reduced basis): 8.3 min on 16 vCPUs (Intel Xeon)", "notes_on_the_results": {"notes": ["The static permittivity is too unsure to count as a result. It rests on a polar vibration so soft, at 39 cm⁻¹, that a small error in the forces would change it by more than a fifth."]}}, {"method": "revPBE", "program": "our DFT code", "structure_from": "revPBE", "calculation": "the dielectric response", "qualified_as": {"refractive index": "of the electrons alone, at long wavelengths", "birefringence": "of the electrons alone, at long wavelengths; in size"}, "caution": "Some of these results are doubtful; see the notes after them.", "values": {"electronic permittivity": 3.46, "refractive index": 1.86, "birefringence": 0.0749}, "details": {"electronic permittivity": "a mean over directions, with 3.37 along a and 3.65 along c of the calculated P321 cell", "refractive index": "a mean over directions, with 1.84 along a and 1.91 along c of the calculated P321 cell"}, "vCPU_hours": 1.3, "longest_run": "Our DFT code, revPBE DFPT Γ-point phonons, permittivity and Born charges with their ground state (23 atoms, 36 k-points, 6×6×6 k-mesh for the field's response in a reduced basis): 4.7 min on 16 vCPUs (AMD EPYC)", "notes_on_the_results": {"notes": ["The static permittivity is too unsure to count as a result. A polar vibration, at 21 cm⁻¹, is too near zero to tell whether the crystal would distort, since for such a vibration a real frequency under 24 cm⁻¹ can't be told from an imaginary one."]}}, {"method": "RPBE", "program": "our DFT code", "structure_from": "RPBE", "calculation": "the dielectric response", "qualified_as": {"refractive index": "of the electrons alone, at long wavelengths", "birefringence": "of the electrons alone, at long wavelengths; in size"}, "caution": "Some of these results are doubtful; see the notes after them.", "values": {"electronic permittivity": 3.45, "refractive index": 1.86, "birefringence": 0.0743}, "details": {"electronic permittivity": "a mean over directions, with 3.36 along a and 3.64 along c of the calculated P321 cell", "refractive index": "a mean over directions, with 1.83 along a and 1.91 along c of the calculated P321 cell"}, "vCPU_hours": 1.1, "longest_run": "Our DFT code, RPBE DFPT Γ-point phonons, permittivity and Born charges with their ground state (23 atoms, 36 k-points, 6×6×6 k-mesh for the field's response in a reduced basis): 4.3 min on 16 vCPUs (AMD EPYC)", "notes_on_the_results": {"notes": ["The static permittivity is too unsure to count as a result. A polar vibration, at 14 cm⁻¹, is too near zero to tell whether the crystal would distort, since for such a vibration a real frequency under 24 cm⁻¹ can't be told from an imaginary one."]}}], "GGAs with dispersion forces": [{"method": "PBE+D3", "program": "our DFT code", "structure_from": "PBE+D3", "calculation": "the dielectric response", "qualified_as": {"refractive index": "of the electrons alone, at long wavelengths", "birefringence": "of the electrons alone, at long wavelengths; in size"}, "values": {"static permittivity": 28.7, "electronic permittivity": 3.51, "refractive index": 1.87, "birefringence": 0.0815}, "details": {"static permittivity": "a mean over directions, with 23.4 along a and 39.5 along c of the calculated P321 cell", "electronic permittivity": "a mean over directions, with 3.41 along a and 3.71 along c of the calculated P321 cell", "refractive index": "a mean over directions, with 1.85 along a and 1.93 along c of the calculated P321 cell"}, "vCPU_hours": 1.4, "longest_run": "Our DFT code, PBE+D3 DFPT Γ-point phonons, permittivity and Born charges with their ground state (23 atoms, 36 k-points, 6×6×6 k-mesh for the field's response in a reduced basis): 5.4 min on 16 vCPUs (AMD EPYC)"}, {"method": "revPBE+D3", "program": "our DFT code", "structure_from": "revPBE+D3", "calculation": "the dielectric response", "qualified_as": {"refractive index": "of the electrons alone, at long wavelengths", "birefringence": "of the electrons alone, at long wavelengths; in size"}, "caution": "Some of these results are doubtful; see the notes after them.", "values": {"electronic permittivity": 3.49, "refractive index": 1.87, "birefringence": 0.0822}, "details": {"electronic permittivity": "a mean over directions, with 3.38 along a and 3.69 along c of the calculated P321 cell", "refractive index": "a mean over directions, with 1.84 along a and 1.92 along c of the calculated P321 cell"}, "vCPU_hours": 1.5, "longest_run": "Our DFT code, revPBE+D3 DFPT Γ-point phonons, permittivity and Born charges with their ground state (23 atoms, 36 k-points, 6×6×6 k-mesh for the field's response in a reduced basis): 5.7 min on 16 vCPUs (Intel Xeon)", "notes_on_the_results": {"notes": ["The static permittivity is too unsure to count as a result. It rests on a polar vibration so soft, at 42 cm⁻¹, that a small error in the forces would change it by more than a fifth."]}}], "meta-GGAs": [{"method": "r²SCAN", "program": "our DFT code", "structure_from": "r²SCAN", "calculation": "the dielectric response", "qualified_as": {"refractive index": "of the electrons alone, at long wavelengths", "birefringence": "of the electrons alone, at long wavelengths; in size"}, "values": {"static permittivity": 23.7, "electronic permittivity": 3.28, "refractive index": 1.81, "birefringence": 0.0683}, "details": {"static permittivity": "a mean over directions, with 20.4 along a and 30.2 along c of the calculated P321 cell", "electronic permittivity": "a mean over directions, with 3.19 along a and 3.44 along c of the calculated P321 cell", "refractive index": "a mean over directions, with 1.79 along a and 1.86 along c of the calculated P321 cell"}, "H100_GPU_hours": 0.034, "longest_run": "Our DFT code, r²SCAN DFPT Γ-point phonons, permittivity and Born charges with their ground state (23 atoms, 36 k-points, 6×6×6 k-mesh for the field's response in a reduced basis): 2.0 min on one H100 GPU"}, {"method": "r²SCAN", "program": "VASP 6.6.1", "structure_from": "r²SCAN", "calculation": "the dielectric response", "qualified_as": {"refractive index": "of the electrons alone, at long wavelengths", "birefringence": "of the electrons alone, at long wavelengths; in size"}, "notes": ["VASP calculated the response to a field from finite fields, and the vibrations at Γ from displacements in r²SCAN, for the crystal as our DFT code relaxed it."], "values": {"static permittivity": 26.7, "electronic permittivity": 3.27, "refractive index": 1.81, "birefringence": 0.0672}, "details": {"static permittivity": "a mean over directions, with 20.6 along a and 38.8 along c of the calculated P321 cell", "electronic permittivity": "a mean over directions, with 3.18 along a and 3.43 along c of the calculated P321 cell", "refractive index": "a mean over directions, with 1.78 along a and 1.85 along c of the calculated P321 cell"}}, {"method": "r²SCAN", "program": "our DFT code", "structure_from": "r²SCAN+rVV10", "calculation": "the dielectric response", "qualified_as": {"refractive index": "of the electrons alone, at long wavelengths", "birefringence": "of the electrons alone, at long wavelengths; in size"}, "values": {"electronic permittivity": 3.29, "refractive index": 1.81, "birefringence": 0.0704}, "details": {"electronic permittivity": "a mean over directions, with 3.2 along a and 3.46 along c of the calculated P321 cell", "refractive index": "a mean over directions, with 1.79 along a and 1.86 along c of the calculated P321 cell"}, "vCPU_hours": 7.7, "longest_run": "Our DFT code, r²SCAN+rVV10 finite-difference Γ-point phonons with their ground state (23 atoms, 36 k-points): 26 min on 16 vCPUs (AMD EPYC)", "time_is_shared_with": ["r²SCAN+rVV10"]}, {"method": "r²SCAN", "program": "our DFT code", "structure_from": "r²SCAN+D4", "calculation": "the dielectric response", "qualified_as": {"refractive index": "of the electrons alone, at long wavelengths", "birefringence": "of the electrons alone, at long wavelengths; in size"}, "values": {"electronic permittivity": 3.28, "refractive index": 1.81, "birefringence": 0.0694}, "details": {"electronic permittivity": "a mean over directions, with 3.2 along a and 3.45 along c of the calculated P321 cell", "refractive index": "a mean over directions, with 1.79 along a and 1.86 along c of the calculated P321 cell"}, "vCPU_hours": 1.5, "longest_run": "Our DFT code, r²SCAN+D4 finite-difference Γ-point phonons with their ground state (23 atoms, 36 k-points): 3.5 min on 16 vCPUs (AMD EPYC)", "time_is_shared_with": ["r²SCAN+D4"]}, {"method": "r²SCAN+D3", "program": "our DFT code", "structure_from": "r²SCAN+D3", "calculation": "the dielectric response", "qualified_as": {"refractive index": "of the electrons alone, at long wavelengths", "birefringence": "of the electrons alone, at long wavelengths; in size"}, "values": {"static permittivity": 24.0, "electronic permittivity": 3.28, "refractive index": 1.81, "birefringence": 0.07}, "details": {"static permittivity": "a mean over directions, with 18.5 along a and 35 along c of the calculated P321 cell", "electronic permittivity": "a mean over directions, with 3.2 along a and 3.45 along c of the calculated P321 cell", "refractive index": "a mean over directions, with 1.79 along a and 1.86 along c of the calculated P321 cell"}, "vCPU_hours": 1.6, "longest_run": "Our DFT code, r²SCAN+D3 DFPT Γ-point phonons, permittivity and Born charges with their ground state (23 atoms, 36 k-points, 6×6×6 k-mesh for the field's response in a reduced basis): 6.0 min on 16 vCPUs (AMD EPYC)"}, {"method": "r²SCAN+D4", "program": "our DFT code", "structure_from": "r²SCAN+D4", "calculation": "the dielectric response", "values": {"static permittivity": 24.3}, "details": {"static permittivity": "a mean over directions, with 19.3 along a and 34.5 along c of the calculated P321 cell"}, "vCPU_hours": 1.5, "longest_run": "Our DFT code, r²SCAN+D4 finite-difference Γ-point phonons with their ground state (23 atoms, 36 k-points): 3.5 min on 16 vCPUs (AMD EPYC)", "time_is_shared_with": ["r²SCAN"]}, {"method": "r²SCAN+rVV10", "program": "our DFT code", "structure_from": "r²SCAN+rVV10", "calculation": "the dielectric response", "values": {"static permittivity": 24.1}, "details": {"static permittivity": "a mean over directions, with 18.1 along a and 36.1 along c of the calculated P321 cell"}, "vCPU_hours": 7.7, "longest_run": "Our DFT code, r²SCAN+rVV10 finite-difference Γ-point phonons with their ground state (23 atoms, 36 k-points): 26 min on 16 vCPUs (AMD EPYC)", "time_is_shared_with": ["r²SCAN"]}], "hybrid functionals": [{"method": "B3LYP", "program": "our DFT code", "structure_from": "B3LYP", "calculation": "the dielectric response", "qualified_as": {"refractive index": "of the electrons alone, at long wavelengths", "birefringence": "of the electrons alone, at long wavelengths; in size"}, "caution": "Some of these results are doubtful; see the notes after them.", "values": {"electronic permittivity": 3.13, "refractive index": 1.77, "birefringence": 0.0576}, "details": {"electronic permittivity": "a mean over directions, with 3.06 along a and 3.26 along c of the calculated P321 cell", "refractive index": "a mean over directions, with 1.75 along a and 1.81 along c of the calculated P321 cell"}, "vCPU_hours": 7.4, "longest_run": "Our DFT code, B3LYP DFPT Γ-point phonons with their ground state (23 atoms, 16 k-points): 15 min on 16 vCPUs (AMD EPYC)", "notes_on_the_results": {"notes": ["The static permittivity is too unsure to count as a result. It rests on a polar vibration so soft, at 33 cm⁻¹, that a small error in the forces would change it by more than a fifth."]}}, {"method": "HSE06", "program": "our DFT code", "structure_from": "HSE06", "calculation": "the dielectric response", "qualified_as": {"refractive index": "of the electrons alone, at long wavelengths", "birefringence": "of the electrons alone, at long wavelengths; in size"}, "caution": "Some of these results are doubtful; see the notes after them.", "values": {"static permittivity": 26.8, "electronic permittivity": 3.13, "refractive index": 1.77, "birefringence": 0.0575}, "details": {"static permittivity": "a mean over directions, with 28 along a and 24.4 along c of the calculated P321 cell", "electronic permittivity": "a mean over directions, with 3.06 along a and 3.26 along c of the calculated P321 cell", "refractive index": "a mean over directions, with 1.75 along a and 1.81 along c of the calculated P321 cell"}, "vCPU_hours": 7.9, "longest_run": "Our DFT code, HSE06 DFPT Γ-point phonons with their ground state (23 atoms, 16 k-points): 16 min on 16 vCPUs (AMD EPYC)"}, {"method": "HSE06+D3", "program": "our DFT code", "structure_from": "HSE06+D3", "calculation": "the dielectric response", "qualified_as": {"refractive index": "of the electrons alone, at long wavelengths", "birefringence": "of the electrons alone, at long wavelengths; in size"}, "caution": "Some of these results are doubtful; see the notes after them.", "values": {"static permittivity": 24.0, "electronic permittivity": 3.15, "refractive index": 1.77, "birefringence": 0.0613}, "details": {"static permittivity": "a mean over directions, with 19.1 along a and 34 along c of the calculated P321 cell", "electronic permittivity": "a mean over directions, with 3.08 along a and 3.29 along c of the calculated P321 cell", "refractive index": "a mean over directions, with 1.75 along a and 1.82 along c of the calculated P321 cell"}, "vCPU_hours": 8.8, "longest_run": "Our DFT code, HSE06+D3 DFPT Γ-point phonons with their ground state (23 atoms, 16 k-points): 15 min on 16 vCPUs (AMD EPYC)"}, {"method": "HSEsol", "program": "our DFT code", "structure_from": "HSEsol", "calculation": "the dielectric response", "qualified_as": {"refractive index": "of the electrons alone, at long wavelengths", "birefringence": "of the electrons alone, at long wavelengths; in size"}, "caution": "Some of these results are doubtful; see the notes after them.", "values": {"static permittivity": 26.0, "electronic permittivity": 3.17, "refractive index": 1.78, "birefringence": 0.0603}, "details": {"static permittivity": "a mean over directions, with 23.2 along a and 31.5 along c of the calculated P321 cell", "electronic permittivity": "a mean over directions, with 3.1 along a and 3.31 along c of the calculated P321 cell", "refractive index": "a mean over directions, with 1.76 along a and 1.82 along c of the calculated P321 cell"}, "vCPU_hours": 9.7, "longest_run": "Our DFT code, HSEsol DFPT Γ-point phonons with their ground state (23 atoms, 16 k-points): 25 min on 16 vCPUs (Intel Xeon)"}, {"method": "PBE0", "program": "our DFT code", "structure_from": "PBE0", "calculation": "the dielectric response", "qualified_as": {"refractive index": "of the electrons alone, at long wavelengths", "birefringence": "of the electrons alone, at long wavelengths; in size"}, "caution": "Some of these results are doubtful; see the notes after them.", "values": {"static permittivity": 26.4, "electronic permittivity": 3.12, "refractive index": 1.77, "birefringence": 0.0572}, "details": {"static permittivity": "a mean over directions, with 27.2 along a and 24.6 along c of the calculated P321 cell", "electronic permittivity": "a mean over directions, with 3.06 along a and 3.26 along c of the calculated P321 cell", "refractive index": "a mean over directions, with 1.75 along a and 1.81 along c of the calculated P321 cell"}, "vCPU_hours": 8.2, "longest_run": "Our DFT code, PBE0 DFPT Γ-point phonons with their ground state (23 atoms, 16 k-points): 18 min on 16 vCPUs (AMD EPYC)"}, {"method": "r²SCAN0", "program": "our DFT code", "structure_from": "r²SCAN0", "calculation": "the dielectric response", "qualified_as": {"refractive index": "of the electrons alone, at long wavelengths", "birefringence": "of the electrons alone, at long wavelengths; in size"}, "caution": "Some of these results are doubtful; see the notes after them.", "values": {"static permittivity": 21.4, "electronic permittivity": 3.03, "refractive index": 1.74, "birefringence": 0.0543}, "details": {"static permittivity": "a mean over directions, with 19.2 along a and 25.8 along c of the calculated P321 cell", "electronic permittivity": "a mean over directions, with 2.97 along a and 3.16 along c of the calculated P321 cell", "refractive index": "a mean over directions, with 1.72 along a and 1.78 along c of the calculated P321 cell"}, "vCPU_hours": 7.5, "longest_run": "Our DFT code, r²SCAN0 DFPT Γ-point phonons with their ground state (23 atoms, 16 k-points): 18 min on 16 vCPUs (AMD EPYC)"}, {"method": "r²SCANh", "program": "our DFT code", "structure_from": "r²SCANh", "calculation": "the dielectric response", "qualified_as": {"refractive index": "of the electrons alone, at long wavelengths", "birefringence": "of the electrons alone, at long wavelengths; in size"}, "caution": "Some of these results are doubtful; see the notes after them.", "values": {"static permittivity": 22.6, "electronic permittivity": 3.16, "refractive index": 1.78, "birefringence": 0.0613}, "details": {"static permittivity": "a mean over directions, with 19.9 along a and 28.1 along c of the calculated P321 cell", "electronic permittivity": "a mean over directions, with 3.09 along a and 3.31 along c of the calculated P321 cell", "refractive index": "a mean over directions, with 1.76 along a and 1.82 along c of the calculated P321 cell"}, "vCPU_hours": 9.6, "longest_run": "Our DFT code, r²SCANh DFPT Γ-point phonons with their ground state (23 atoms, 16 k-points): 20 min on 16 vCPUs (AMD EPYC)"}]}, "notes_on_the_results": {"notes_on_several_methods": [{"methods": ["B3LYP", "HSE06", "HSE06+D3", "HSEsol", "PBE0", "r²SCAN0", "r²SCANh"], "note": "The field's k-mesh was a little too coarse. So the response is corrected by two thirds of the change that r²SCAN shows from that mesh to a converged one, since HSE06's electronic permittivity changed by about that share in our tests."}]}}